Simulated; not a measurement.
{"formula": "YbOs2P2", "space_group": "I4/mmm", "property": "relaxed structure and formation energy", "method": {"name": "r²SCAN", "program": "our DFT code", "known_error": "On compounds other than oxides and halides in our tests, it missed measured formation enthalpies by 0.06 eV per atom and volumes by 1.6% on average. Its competing phases and elements may have used any of our builds. Put on one zero, their energies agreed within 0.13 meV per atom in nine of ten, but about one magnetic run in fifty ended in another state."}, "notes": ["A learned potential took the relaxation's first steps, and DFT finished it. No distortion of lower symmetry was looked for, except any that an order of spins or orbitals brings, so the crystal may be unstable against one.", "The values with spin–orbit coupling rest on a further run, with no atom moved. All the others leave it out. In our tests on six compounds, our DFT code and VASP differed by 0.01 eV per atom on average in the coupling's effect on the formation energy.", "The hull is built from a list of measured and predicted phases of these elements, in the same method. Most of those were relaxed by a learned potential and then loosely by DFT, which in a few left the potential's cell as it was.", "In our tests the cohesive energies of 22 transition metals missed by 0.4 eV per atom on average, and a compound carries its elements' errors in proportion.", "The states at the Fermi level are averaged over about 0.1 eV.", "The formation energy is relative to fcc Yb, hcp Os and black P (measured enthalpies usually start from red P or else from white P, which lies higher).", "Our list of phases has no other structure of this formula, so none was compared.", "r²SCAN binds trivalent Yb too weakly, by about 0.6 eV for each Yb atom beyond its usual error, and divalent YbCl₂ by 0.4, in our tests against measurement. It also puts Yb's filled 4f levels too high, which narrows the gap of a compound of divalent Yb or closes it."], "caution": "Some of these results are doubtful; see the notes after them.", "structure": {"cell": {"a": 4.07, "c": 9.493}, "sites": [["Yb", "2a", 0, 0, 0], ["Os", "4d", 0, 0.5, 0.25], ["P", "4e", 0, 0, 0.3723]], "relaxed_in": "r²SCAN", "before_relaxation": {"source": "a calculated one from the Open Quantum Materials Database", "space_group": "I4/mmm", "cell": {"a": 4.095, "c": 9.544}, "sites": [["Yb", "2a", 0, 0, 0], ["Os", "4d", 0, 0.5, 0.25], ["P", "4e", 0, 0, 0.3706]]}}, "values": {"formation_energy_eV_per_atom": -0.812, "energy_above_hull_meV_per_atom": 0, "cohesive_energy_eV_per_atom": 5.82, "band_gap_eV": 0.0, "states_at_fermi_level_per_eV_per_atom": 0.46, "unenhanced_sommerfeld_coefficient_mJ_per_K2_per_mol_of_atoms": 1.08, "density_g_per_cm3": 13.0, "volume_Å3_per_atom": 15.72, "magnetic_order": "none", "formation_energy_with_spin_orbit_eV_per_atom": -0.794, "band_gap_with_spin_orbit_eV": 0.0, "states_at_fermi_level_with_spin_orbit_per_eV_per_atom": 0.72, "dimensions_of_bonding": 3, "is_polar": false, "nearest_neighbours_Å": {"Os–P": 2.34, "Yb–P": 3.12}, "neighbours": {"Yb": "8 P at 3.12 Å and 8 Os at 3.13 Å [2 more P at 3.53 Å]", "Os": "4 P at 2.34 Å, 4 Os at 2.88 Å and 4 Yb at 3.13 Å [OsP₄ tetrahedron, angles 104 to 121°]", "P": "4 Os at 2.34 Å, 1 P at 2.43 Å and 4 Yb at 3.12 Å"}, "lowest_mixture_of_other_formulas": [{"formula": "OsP2", "space_group": "Pnnm", "share_of_atoms": 0.375, "formation_energy_eV_per_atom": -0.607, "structure_is_from": "the Materials Project"}, {"formula": "Yb4P3", "space_group": "I-43d", "share_of_atoms": 0.35, "formation_energy_eV_per_atom": -1.527, "structure_is_by_analogy": true}, {"formula": "Os", "share_of_atoms": 0.275}], "energy_above_that_mixture_meV_per_atom": -50}, "notes_on_the_results": {"notes": ["Through its 8 P, Yb shares faces with 4 Yb, edges with 4 Yb and 8 Os, and corners with 16 Os. Through its 4 P, Os shares edges with 4 Yb and 4 Os, and corners with 8 Yb and 4 Os (Os–P–Os 121°).", "The relaxed crystal is itself among the listed phases, one built by analogy with a form of EuOs₂P₂.", "No lower state came from starting with parallel or opposed spins.", "Spin–orbit coupling's change in the states at the Fermi level is so large that it may come from a sharp peak in the density of states, and is then unreliable."]}, "run_times": {"relaxation_and_ground_state": ["The learned potential PET-MAD, first guess at the structure, which DFT may not use (5 atoms): 14 s on 4 vCPUs (Intel Xeon).", "Our DFT code, r²SCAN single point, 11 runs: from 7 s (5 atoms, 432 k-points, light settings) to 42 s (10 atoms, 216 k-points, spin-polarised, light settings) on 4 vCPUs (Intel Xeon), summing to 2.6 min.", "Our DFT code, r²SCAN single point (10 atoms, 256 k-points, spin-polarised, light settings): 10 s on 16 vCPUs (Intel Xeon).", "Our DFT code, r²SCAN relaxation (5 atoms, 512 k-points, 7 steps): 14 s on 4 vCPUs (Intel Xeon).", "Our DFT code, r²SCAN single point with band energies (5 atoms, 600 k-points, bands at 284 k-points): 16 s on 4 vCPUs (Intel Xeon).", "Our DFT code, r²SCAN single point with density of states (5 atoms, 243 k-points, 1,944-point k-mesh for the density of states): 12 s on 4 vCPUs (Intel Xeon).", "Our DFT code, r²SCAN+SOC single point with density of states (5 atoms, 243 k-points, 1,944-point k-mesh for the density of states): 20 s on 16 vCPUs (Intel Xeon).", "Together these used 22 vCPU-minutes."]}}